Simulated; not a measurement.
{"formula": "Cs2KMnF6", "space_group": "I4/mmm", "property": "infrared spectrum", "method": {"name": "r²SCAN+U (U = 1.7 eV on Mn), from the harmonic vibrations at Γ and the Born charges, with those charges from Berry phases, and with the electronic permittivity in HSE06", "program": "dft", "known_error": "In our tests of r²SCAN on 200 measured infrared and Raman lines of 41 crystals, half of the frequencies were within 1.6% and nine in ten within 7%, soft ones worst, but no intensity was compared with a measurement; none of those tests was on a magnet."}, "notes": ["In our tests HSE06's electronic permittivity was 5% below the measured one in MnO, and 7 to 25% below PBEsol+U's in four oxides.", "By symmetry, the optical modes are 2A1g + 2B1g + B2g + 3Eg, seen in Raman spectra alone; 4A2u + 5Eu, seen in infrared spectra alone; and A2g + B1u, seen in neither.", "Only a few kinds of bond are examined in naming a mode's motion, so it may also stretch others.", "The lines are at their harmonic, transverse frequencies. Stability away from Γ wasn't calculated. Intensities are areas, averaged over directions and for a mole of the formula as it's written. A relative one has the largest as 100, and is null where symmetry forbids the line. Brackets give the direction of the field that is absorbed. Only the main shares of the kinetic energy are given.", "The remaining notes are on the crystal's structure and ground state.", "In our tests on five chlorides and bromides, the gap in r²SCAN with a U was up to 1.5 eV too narrow. We have tested no fluoride, whose gap may be several eV too narrow.", "r²SCAN+U can choose the wrong magnetic order, or give one to a crystal that really has none.", "With a U, an order of the d orbitals can distort a crystal far more than it really does."], "caution": "The crystal's structure or ground state is in some doubt; see the notes after the results.", "values": {"infrared_active_lines": 9, "strongest_line_cm-1": 544, "its_intensity_km_per_mol": 926, "total_intensity_km_per_mol": 1994, "highest_polar_longitudinal_frequency_cm-1": 597, "lines": [{"frequency_cm-1": 63, "symmetry": "B1g", "relative_intensity": null, "raman_active": true, "kinetic_energy": "Cs 100%"}, {"frequency_cm-1": 64, "symmetry": "A2g", "relative_intensity": null, "raman_active": false, "kinetic_energy": "F 100%", "motion": "turns MnF₆ groups"}, {"frequency_cm-1": 67, "symmetry": "Eg", "relative_intensity": null, "raman_active": true, "kinetic_energy": "Cs 99%"}, {"frequency_cm-1": 77, "symmetry": "Eg", "relative_intensity": null, "raman_active": true, "kinetic_energy": "F 99%", "motion": "turns MnF₆ groups"}, {"frequency_cm-1": 83, "symmetry": "Eu (⊥ c)", "relative_intensity": 14, "raman_active": false, "kinetic_energy": "Cs 44%, F 32%"}, {"frequency_cm-1": 86, "symmetry": "A2u (∥ c)", "relative_intensity": 7, "raman_active": false, "kinetic_energy": "Cs 44%, F 33%"}, {"frequency_cm-1": 149, "symmetry": "Eu (⊥ c)", "relative_intensity": 22, "raman_active": false, "kinetic_energy": "F 80%, K 19%", "motion": "bends MnF₆ groups"}, {"frequency_cm-1": 165, "symmetry": "A2u (∥ c)", "relative_intensity": 10, "raman_active": false, "kinetic_energy": "K 78%, F 20%"}, {"frequency_cm-1": 169, "symmetry": "Eu (⊥ c)", "relative_intensity": 10, "raman_active": false, "kinetic_energy": "K 58%, F 38%"}, {"frequency_cm-1": 171, "symmetry": "B1u", "relative_intensity": null, "raman_active": false, "kinetic_energy": "F 100%", "motion": "bends MnF₆ groups"}, {"frequency_cm-1": 210, "symmetry": "Eg", "relative_intensity": null, "raman_active": true, "kinetic_energy": "F 100%", "motion": "bends MnF₆ groups"}, {"frequency_cm-1": 264, "symmetry": "B1g", "relative_intensity": null, "raman_active": true, "kinetic_energy": "F 100%", "motion": "bends MnF₆ groups"}, {"frequency_cm-1": 271, "symmetry": "B2g", "relative_intensity": null, "raman_active": true, "kinetic_energy": "F 100%", "motion": "stretches Mn–F antisymmetrically"}, {"frequency_cm-1": 277, "symmetry": "Eu (⊥ c)", "relative_intensity": 4, "raman_active": false, "kinetic_energy": "F 68%, Mn 27%", "motion": "bends MnF₆ groups"}, {"frequency_cm-1": 279, "symmetry": "A2u (∥ c)", "relative_intensity": 11, "raman_active": false, "kinetic_energy": "F 50%, Mn 47%", "motion": "bends MnF₆ groups"}, {"frequency_cm-1": 317, "symmetry": "A1g", "relative_intensity": null, "raman_active": true, "kinetic_energy": "F 100%", "motion": "stretches Mn–F antisymmetrically"}, {"frequency_cm-1": 334, "symmetry": "A2u (∥ c)", "relative_intensity": 38, "raman_active": false, "kinetic_energy": "F 73%, Mn 25%", "motion": "stretches Mn–F antisymmetrically"}, {"frequency_cm-1": 532, "symmetry": "A1g", "relative_intensity": null, "raman_active": true, "kinetic_energy": "F 100%", "motion": "stretches Mn–F symmetrically"}, {"frequency_cm-1": 544, "symmetry": "Eu (⊥ c)", "relative_intensity": 100, "raman_active": false, "kinetic_energy": "F 57%, Mn 43%", "motion": "stretches Mn–F antisymmetrically"}]}, "structure": {"cell": {"a": 6.293, "c": 9.332}, "sites": [["Cs", "4d", 0, 0.5, 0.25], ["K", "2a", 0, 0, 0], ["Mn", "2b", 0, 0, 0.5], ["F", "4e", 0, 0, 0.2743], ["F", "8h", 0.2893, 0.2893, 0]], "relaxed_in": "r²SCAN+U (U = 1.7 eV on Mn)", "starting_structure": "a calculated one from the Materials Project"}, "ground_state": {"method": "r²SCAN+U", "program": "dft", "energy_above_hull_meV_per_atom": 0, "magnetic_order": "ferromagnetic", "kind_of_order_is_decided_in_this_method": false}, "notes_on_the_results": {"notes": ["The Born charges, as means over directions and each element's atoms, are 1.33 for Cs, 1.30 for K, 2.92 for Mn and −1.15 for F. A line's dipole needn't follow from the mean Born charges, since their principal values run from −1.68 to −0.78 for F.", "The remaining notes are on the crystal's structure and ground state.", "The crystal's relaxation began in space group Fm-3m with 10 atoms in the primitive cell, and didn't keep that symmetry.", "The magnetic order is undecided, since the lowest states are too close to rank with confidence."]}, "run_times": {"this_property": ["r²SCAN+U finite-difference Γ-point phonons with their ground state (10 atoms, 75 k-points, spin-polarised): 42 s on 16 vCPUs (AMD EPYC).", "r²SCAN+U single point with Berry-phase polarisation, 12 runs (10 atoms, 5×5×5 k-mesh, spin-polarised): 14 to 37 s each on 4 vCPUs (Intel Xeon), summing to 4.6 min.", "r²SCAN+U single point with Berry-phase polarisation (10 atoms, 5×5×5 k-mesh, spin-polarised): 12 s on 16 vCPUs (Intel Xeon).", "HSE06 single point (10 atoms, 3×3×3 k-mesh, spin-polarised): 40 s on 16 vCPUs (Intel Xeon).", "HSE06 DFPT permittivity and Born charges with their ground state (10 atoms, 3×3×3 k-mesh, further k-points of its own for the field's response, spin-polarised): 2.1 min on 16 vCPUs (Intel Xeon).", "Together these used 77 vCPU-minutes."]}}